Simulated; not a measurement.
{"formula": "SrGeF6", "space_group": "R-3", "property": "dielectric response", "method": {"name": "r²SCAN perturbation theory, at 0 K", "program": "dft", "known_error": "In our tests against measurements, in r²SCAN, electronic permittivities of main-group and closed-shell compounds were typically 4% too high (65 crystals), and static ones under 20 were 4% off (85, mostly measured at room temperature)."}, "notes": ["The indices and the reflectance, at normal incidence, hold well below the gap and above the vibrations, and the polarisability is by Clausius and Mossotti's relation. A single permittivity is a mean over directions, and the single index and the reflectance follow from the mean electronic permittivity. The principal indices are listed lowest first, and the birefringence is their spread.", "Tensors have x along a and y in the plane of a and b, and a Born tensor is that of the atom at its site's listed position, with a row for each direction of the field.", "The listed frequencies are harmonic, at Γ and transverse, with each degenerate set given once. Stability away from Γ wasn't calculated.", "The remaining notes are on the crystal's structure and ground state.", "The gap of a halide in r²SCAN is typically 25 to 35% too narrow, by our tests."], "structure": {"cell": {"a": 5.307, "c": 14.743}, "sites": [["Sr", "3a", 0, 0, 0], ["Ge", "3b", 0, 0, 0.5], ["F", "18f", -0.0139, 0.2689, 0.571]], "relaxed_in": "r²SCAN", "starting_structure": "a calculated one, made by putting other elements into a structure from the Materials Project or the Crystallography Open Database and relaxing it with the learned potential PET-OMat"}, "values": {"static_permittivity": 5.29, "electronic_permittivity": 1.99, "ionic_permittivity": 3.31, "refractive_index": 1.41, "principal_refractive_indices": [1.408, 1.408, 1.416], "birefringence": 0.008, "reflectance_below_the_gap": 0.029, "electronic_polarisability_Å3_per_formula_unit": 7.1, "static_permittivity_tensor": [[5.06, 0, 0], [0, 5.06, 0], [0, 0, 5.77]], "electronic_permittivity_tensor": [[1.98, 0, 0], [0, 1.98, 0], [0, 0, 2.0]], "born_charges_e": [{"site": "Sr", "mean": 2.48, "tensor": [[2.44, -0.14, 0], [0.14, 2.44, 0], [0, 0, 2.55]]}, {"site": "Ge", "mean": 3.57, "tensor": [[3.53, 0.21, 0], [-0.21, 3.53, 0], [0, 0, 3.65]]}, {"site": "F", "mean": -1.01, "tensor": [[-0.78, 0.08, 0.1], [0.11, -1.21, -0.43], [0.09, -0.42, -1.03]]}], "infrared_active_frequencies_cm-1": [126, 135, 210, 252, 329, 345, 584, 594], "permittivity_that_each_adds": [0.81, 1.31, 0.11, 0.21, 0.08, 0.36, 0.27, 0.15], "other_optical_frequencies_cm-1": [100, 154, 321, 330, 486, 631], "highest_polar_longitudinal_frequency_cm-1": 669}, "ground_state": {"method": "r²SCAN", "program": "dft", "energy_above_hull_meV_per_atom": 23, "magnetic_order": "none"}, "notes_on_the_results": {"notes": ["Of the 3.31 that the ions add to the mean permittivity, 1.31 comes from the vibration at 135 cm⁻¹ (kinetic energy 58% Sr and 33% F), 0.81 from that at 126 cm⁻¹ (52% Sr and 43% F) and 0.36 from that at 345 cm⁻¹ (61% F and 36% Ge). The polar vibrations' mean frequency, weighted by what each adds and taken over inverse squares, is 157 cm⁻¹.", "The lowest optical vibration's kinetic energy is 100% F, and the highest one's 100% F.", "The structure's symmetry forbids piezoelectricity.", "The remaining notes are on the crystal's structure and ground state.", "The crystal lies 23 meV per atom above another structure of this formula, one built by analogy with a form of BaGeF₆, in space group R-3m."]}, "run_times": {"this_property": ["r²SCAN DFPT Γ-point phonons, permittivity and Born charges with their ground state (8 atoms, 98 k-points, further k-points of its own for the field's response): 25 s on 16 vCPUs (Intel Xeon)."]}}